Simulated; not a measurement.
{"material": "amorphous SiO₂/largely crystalline HfO₂ with an oxide layer of 75% Gd and 25% Be", "family": "dipole layers between amorphous silica and largely crystalline hafnia", "design": {"dopant": "Be", "codopant": "Gd", "share": 75}, "added_cations_1e14_per_cm2": {"Be": 1.81, "Gd": 5.44}, "method": "Learned potentials made this structure. NEP89 quenched the two films, and PET-MAD relaxed them, and then, with every mass set to 25 u, melted the middle of the stack at 5000 K, held it at 3200 K for 4.5 ps, cooled it to 1400 K in 9 ps and then to 100 K, and relaxed it. r²SCAN in VASP at 420 eV (PAW, Γ point, dipole correction) then relaxed it for up to 12 steps, towards 0.12 eV/Å. Atoms tagged 0 stayed where the potentials put them, and those tagged 2 moved as one body. A threshold shift is the vacuum step of a blank, which is the same stack with a layer of HfO₂, less this stack's. The learned potential is poor for open 4f shells, so it melted Y in place of Gd, and only the DFT relaxation tells the two apart. There Gd is trivalent, with its 4f electrons held in the core, so their levels are left out of the gap. Our DFT code has no PAW file of Eu, Gd or Yb with 4f in the core, so VASP calculated these cells. The undoped ones are our DFT code's.", "check_against_measurements": "This method missed its check: for six elements, differences between mean shifts were 0.32 V off, where 0.25 was allowed and predicting no change gives 0.44. That supports a large change's direction, and not its size. The other quantities are unchecked. No measured shift was compared for Be. Measured with Gd alone, in other stacks: about −0.35 V from a cap of unknown dose, though +0.11 V without the gate's silicon overlayer (Caraveo-Frescas et al., Applied Physics Letters, 2012).", "limits": "There is no silicon channel, gate metal or fixed charge, and the layer was put at the interface by hand. The potentials have no explicit long-range electrostatics. PET-MAD's energies favour large dipoles more than r²SCAN's do, so it probably exaggerates differences between layers. The slab's free faces can set its gap. The melt's height is fixed by an assumed volume for each oxide, which the added thickness mostly repeats.", "note": "This is one small glass. Its step scatters from glass to glass by 0.6 to 1.2 V, depending on the layer, so only the mean of many is a prediction. A state's shares are of its weight inside VASP's PAW spheres, and another division would give other shares.", "zero_of_the_shifts": "The blank only adds HfO₂ to HfO₂, which should shift nothing, yet its vacuum step lies 0.26 ± 0.05 V from that of the stack with no layer, for an unknown cause. So the zero of these shifts is unsure by about that much, and those from the blank were mostly more negative than the measured ones.", "threshold_shift_of_all_cells_V": {"mean": -0.339, "standard_error": 0.062, "cells": 125, "mean_from_the_stack_with_no_layer": -0.072}, "r2SCAN": {"vacuum_step_hafnia_less_silica_eV": -1.289, "slab_gap_eV": 4.217, "highest_filled_state_shares": {"O": 0.92, "Si": 0.0, "Hf": 0.06, "Be": 0.01, "Gd": 0.01}, "lowest_empty_state_shares": {"O": 0.14, "Si": 0.0, "Hf": 0.85, "Be": 0.0, "Gd": 0.01}, "threshold_shift_V": 0.373, "largest_force_left_eV_per_angstrom": 0.214, "dopants": {"Be": {"effective_coordination_number": 2.92, "oxygen_bond_angstrom": 1.548, "share_of_its_oxygens_on_Si": 0.5, "share_of_its_oxygens_on_Hf": 0.5}, "Gd": {"effective_coordination_number": 5.25, "oxygen_bond_angstrom": 2.303, "share_of_its_oxygens_on_Si": 0.46, "share_of_its_oxygens_on_Hf": 0.69}}, "Si_O_Si_bridges": 40, "oxygens_on_one_Si": 16, "O_O_bonds": 0}, "structure_from_the_learned_potentials": {"cell_angstrom": [10.5, 10.5, 29.0], "elements": "O O O O O O O O O O Si O O Si O Si O Si Si Si O O Si O Si Si O O O O O O O O O Si Si Si Si O O O O Si Si Si Si O O O O O O Si O Si Si Si O Si Si O O O Si O O O O O O O O O Hf O O Hf O O O O Hf Hf O Hf Hf O O O O O O O Hf Hf Hf O O O Hf O O O O Hf O O O O O Hf Hf O O O O Hf O O O Hf Hf O O Hf Hf O O O Hf O Hf O O Hf Hf O Hf O Hf O O O Be Be Gd O Gd O O O O Gd Gd O Gd O O O O O Gd", "tags": "1111110101100110011011001100011111101000000011001010110101000101010000002122121222221111211211111221122111122212122222112121221122222111112122111111111111111111111", "positions_angstrom": [[1.837, 6.94, 12.07], [4.152, 7.696, 13.105], [8.303, 9.416, 9.872], [1.194, 2.118, 11.371], [9.803, 3.619, 10.181], [7.186, 3.379, 14.908], [4.453, 9.65, 6.799], [10.351, 10.46, 11.034], [8.537, 1.467, 6.35], [9.738, 6.047, 11.148], [3.448, 6.517, 12.234], [7.376, 3.233, 5.037], [0.946, 4.693, 7.039], [2.689, 0.996, 13.965], [5.964, 0.034, 10.588], [6.876, 3.673, 8.961], [5.668, 2.308, 6.562], [6.99, 9.282, 10.813], [0.893, 3.309, 10.37], [7.638, 4.477, 6.078], [7.533, 4.729, 10.03], [6.965, 2.13, 9.447], [7.037, 1.801, 5.822], [3.736, 7.984, 8.858], [6.127, 2.126, 15.058], [9.762, 10.054, 9.568], [4.227, 7.091, 6.451], [0.634, 2.072, 6.63], [2.06, 8.692, 6.932], [9.747, 3.138, 15.879], [2.947, 8.262, 15.395], [4.201, 6.312, 10.808], [1.199, 0.473, 13.381], [3.246, 2.31, 13.261], [0.327, 5.203, 13.354], [10.15, 5.696, 7.063], [9.314, 7.255, 15.553], [1.544, 3.213, 7.368], [5.978, 0.838, 9.209], [6.539, 0.26, 5.445], [0.088, 8.867, 8.765], [5.784, 6.479, 8.428], [7.687, 3.846, 7.576], [4.573, 2.698, 7.688], [4.085, 8.792, 14.339], [4.946, 7.187, 9.643], [0.469, 8.68, 7.182], [9.09, 5.178, 5.937], [6.094, 8.0, 10.426], [5.279, 3.87, 8.603], [3.641, 10.203, 13.691], [10.352, 9.984, 6.407], [1.502, 4.692, 10.957], [0.243, 1.076, 12.179], [9.738, 0.863, 8.537], [0.698, 5.767, 11.892], [5.798, 6.813, 6.82], [9.132, 5.084, 9.964], [4.536, 1.378, 8.644], [9.944, 0.983, 6.937], [3.575, 8.362, 7.269], [1.304, 6.603, 19.159], [6.461, 5.6, 5.991], [0.096, 5.009, 17.727], [6.073, 9.755, 6.662], [7.468, 9.248, 12.338], [9.519, 5.755, 8.556], [6.605, 8.215, 6.51], [3.15, 3.108, 7.027], [6.627, 10.364, 8.078], [1.504, 2.949, 8.956], [10.481, 7.232, 6.665], [4.66, 1.28, 22.145], [5.642, 6.533, 17.101], [1.158, 8.001, 23.535], [1.155, 9.255, 21.952], [8.103, 10.46, 18.135], [6.406, 5.417, 22.435], [4.833, 2.924, 15.66], [1.16, 6.53, 22.147], [6.406, 4.042, 23.905], [8.154, 9.257, 21.952], [9.907, 5.418, 22.435], [4.659, 2.75, 23.537], [4.787, 4.022, 18.075], [0.876, 1.13, 19.128], [8.868, 1.456, 16.604], [9.793, 5.211, 20.321], [8.157, 6.532, 22.145], [2.815, 5.298, 16.885], [9.269, 7.75, 17.108], [1.16, 4.004, 21.955], [3.076, 4.808, 20.141], [6.318, 4.9, 20.31], [1.092, 4.429, 19.44], [1.464, 8.48, 19.905], [3.067, 3.274, 16.632], [2.909, 1.602, 23.963], [2.907, 4.043, 23.913], [9.941, 8.089, 20.066], [8.192, 3.773, 19.761], [9.902, 1.603, 23.962], [2.909, 6.853, 23.963], [7.743, 2.713, 17.89], [6.45, 10.316, 20.297], [4.883, 3.415, 19.991], [8.871, 0.13, 15.136], [6.407, 9.293, 23.91], [8.158, 1.285, 22.136], [4.657, 6.532, 22.143], [2.581, 0.075, 20.295], [9.905, 0.167, 22.436], [6.415, 1.121, 18.432], [6.406, 6.851, 23.962], [9.907, 6.853, 23.961], [4.663, 9.256, 21.95], [4.654, 4.005, 21.954], [2.907, 0.167, 22.435], [3.514, 8.093, 19.643], [10.196, 2.794, 19.591], [1.156, 1.28, 22.152], [4.454, 9.864, 19.775], [4.659, 8.001, 23.535], [10.02, 0.144, 20.29], [2.908, 9.294, 23.904], [8.157, 2.751, 23.531], [7.26, 9.891, 14.143], [6.683, 2.409, 20.079], [8.157, 4.009, 21.949], [6.412, 1.6, 23.96], [8.156, 8.002, 23.536], [9.906, 4.045, 23.906], [6.41, 0.165, 22.434], [2.139, 3.862, 14.994], [0.116, 0.908, 17.316], [9.465, 6.607, 18.762], [8.35, 9.393, 19.868], [8.003, 8.002, 14.963], [1.157, 2.753, 23.539], [7.615, 7.768, 19.066], [2.908, 5.415, 22.44], [9.902, 9.294, 23.907], [8.06, 5.179, 18.303], [2.024, 2.806, 18.407], [9.807, 4.535, 16.537], [2.964, 3.729, 13.665], [1.947, 6.104, 14.983], [6.26, 1.127, 13.816], [9.189, 3.716, 13.888], [6.618, 1.144, 16.31], [9.102, 5.603, 15.548], [9.533, 1.912, 12.82], [1.398, 9.544, 18.255], [1.169, 9.725, 16.074], [6.773, 8.324, 17.044], [3.366, 5.224, 13.229], [6.563, 4.603, 16.818], [5.362, 9.731, 18.02], [0.31, 7.692, 15.097], [2.454, 1.083, 15.605], [5.587, 8.993, 14.973], [4.533, 1.472, 19.159], [3.903, 6.226, 18.479]]}, "structure_after_r2SCAN": {"cell_angstrom": [10.5, 10.5, 29.0], "elements": "O O O O O O O O O O Si O O Si O Si O Si Si Si O O Si O Si Si O O O O O O O O O Si Si Si Si O O O O Si Si Si Si O O O O O O Si O Si Si Si O Si Si O O O Si O O O O O O O O O Hf O O Hf O O O O Hf Hf O Hf Hf O O O O O O O Hf Hf Hf O O O Hf O O O O Hf O O O O O Hf Hf O O O O Hf O O O Hf Hf O O Hf Hf O O O Hf O Hf O O Hf Hf O Hf O Hf O O O Be Be Gd O Gd O O O O Gd Gd O Gd O O O O O Gd", "tags": "1111110101100110011011001100011111101000000011001010110101000101010000002122121222221111211211111221122111122212122222112121221122222111112122111111111111111111111", "positions_angstrom": [[1.832, 6.839, 12.13], [4.158, 7.484, 13.122], [8.293, 9.421, 9.858], [1.11, 2.139, 11.412], [9.763, 3.611, 10.173], [7.027, 3.184, 14.714], [4.453, 9.65, 6.799], [10.404, 10.401, 10.99], [8.537, 1.467, 6.35], [9.717, 6.05, 11.141], [3.439, 6.356, 12.208], [7.376, 3.233, 5.037], [0.946, 4.693, 7.039], [2.663, 0.838, 13.913], [5.964, 0.018, 10.581], [6.876, 3.673, 8.961], [5.668, 2.308, 6.562], [6.982, 9.258, 10.796], [0.855, 3.293, 10.355], [7.638, 4.477, 6.078], [7.514, 4.742, 10.026], [6.968, 2.13, 9.446], [7.037, 1.801, 5.822], [3.736, 7.984, 8.858], [6.034, 1.886, 14.908], [9.756, 10.041, 9.552], [4.227, 7.091, 6.451], [0.634, 2.072, 6.63], [2.06, 8.692, 6.932], [9.562, 2.916, 15.764], [2.889, 8.049, 15.383], [4.179, 6.251, 10.766], [1.145, 0.4, 13.353], [3.297, 2.094, 13.168], [0.278, 5.048, 13.29], [10.15, 5.696, 7.063], [9.235, 7.037, 15.444], [1.544, 3.213, 7.368], [5.978, 0.838, 9.209], [6.539, 0.26, 5.445], [0.088, 8.867, 8.765], [5.784, 6.479, 8.428], [7.687, 3.846, 7.576], [4.573, 2.698, 7.688], [4.026, 8.586, 14.335], [4.929, 7.167, 9.64], [0.469, 8.68, 7.182], [9.09, 5.178, 5.937], [6.071, 7.984, 10.422], [5.279, 3.87, 8.603], [3.517, 9.976, 13.688], [10.352, 9.984, 6.407], [1.468, 4.694, 10.886], [0.197, 1.006, 12.153], [9.738, 0.863, 8.537], [0.664, 5.713, 11.878], [5.798, 6.813, 6.82], [9.112, 5.092, 9.959], [4.536, 1.378, 8.644], [9.944, 0.983, 6.937], [3.575, 8.362, 7.269], [1.211, 6.326, 19.045], [6.461, 5.6, 5.991], [-0.024, 4.739, 17.617], [6.073, 9.755, 6.662], [7.478, 9.146, 12.31], [9.519, 5.755, 8.556], [6.605, 8.215, 6.51], [3.15, 3.108, 7.027], [6.627, 10.364, 8.078], [1.504, 2.949, 8.956], [10.481, 7.232, 6.665], [4.552, 0.95, 21.996], [5.516, 6.264, 17.018], [1.05, 7.671, 23.386], [1.047, 8.925, 21.803], [8.005, 10.194, 18.02], [6.298, 5.086, 22.285], [4.748, 2.63, 15.587], [1.052, 6.199, 21.998], [6.298, 3.712, 23.756], [8.046, 8.927, 21.803], [9.799, 5.088, 22.286], [4.551, 2.419, 23.387], [4.646, 3.724, 17.958], [0.787, 0.853, 19.028], [8.8, 1.217, 16.512], [9.681, 4.917, 20.183], [8.049, 6.202, 21.996], [2.643, 4.986, 16.834], [9.218, 7.497, 17.009], [1.052, 3.674, 21.806], [2.957, 4.5, 20.038], [6.2, 4.598, 20.163], [0.981, 4.142, 19.295], [1.336, 8.209, 19.758], [2.958, 2.972, 16.524], [2.801, 1.272, 23.813], [2.799, 3.713, 23.764], [9.832, 7.809, 19.929], [8.091, 3.476, 19.621], [9.794, 1.273, 23.813], [2.801, 6.523, 23.814], [7.644, 2.422, 17.781], [6.346, 10.019, 20.158], [4.774, 3.118, 19.854], [8.896, -0.142, 15.079], [6.299, 8.963, 23.761], [8.05, 0.955, 21.987], [4.549, 6.202, 21.994], [2.463, -0.198, 20.162], [9.797, -0.163, 22.286], [6.32, 0.837, 18.3], [6.298, 6.521, 23.813], [9.799, 6.523, 23.812], [4.555, 8.926, 21.801], [4.546, 3.674, 21.805], [2.799, -0.163, 22.286], [3.379, 7.866, 19.521], [10.081, 2.507, 19.466], [1.048, 0.95, 22.003], [4.345, 9.609, 19.635], [4.551, 7.671, 23.385], [9.921, -0.159, 20.156], [2.8, 8.964, 23.755], [8.049, 2.421, 23.382], [7.226, 9.709, 14.116], [6.573, 2.12, 19.935], [8.049, 3.679, 21.8], [6.304, 1.27, 23.81], [8.048, 7.672, 23.387], [9.798, 3.715, 23.757], [6.302, -0.166, 22.285], [2.112, 3.615, 14.851], [0.038, 0.701, 17.214], [9.35, 6.32, 18.648], [8.251, 9.104, 19.737], [7.922, 7.791, 14.867], [1.049, 2.423, 23.39], [7.526, 7.478, 18.951], [2.8, 5.085, 22.29], [9.794, 8.964, 23.758], [7.964, 4.887, 18.167], [1.912, 2.515, 18.302], [9.654, 4.302, 16.442], [2.972, 3.515, 13.552], [1.889, 5.876, 14.915], [6.179, 0.877, 13.676], [9.055, 3.577, 13.745], [6.599, 0.889, 16.14], [9.009, 5.392, 15.439], [9.405, 1.726, 12.763], [1.257, 9.291, 18.123], [1.007, 9.524, 15.916], [6.666, 8.051, 16.919], [3.363, 5.006, 13.118], [6.41, 4.314, 16.696], [5.255, 9.484, 17.892], [0.209, 7.486, 14.946], [2.414, 0.958, 15.557], [5.532, 8.822, 14.927], [4.435, 1.186, 19.023], [3.754, 5.965, 18.388]]}, "run_times": ["melt and quench of 2 cells with the learned potential PET-MAD, 64 runs (163 atoms): 2,070 to 7,181 s each on 4 vCPUs (AMD EPYC, Intel Xeon).", "r²SCAN relaxation in VASP, 127 runs (163 atoms): 736 to 7,932 s each on 16 vCPUs (AMD EPYC, Intel Xeon).", "HSE06 single point in VASP, 4 runs (163 atoms): 1,262 to 3,246 s each on 16 vCPUs (AMD EPYC)."]}